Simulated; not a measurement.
{"formula": "Sc2CoIn", "space_group": "P4/mmm", "property": "electric field gradients and quadrupole couplings", "method": {"name": "r²SCAN", "program": "dft", "known_error": "In our tests on 74 crystals, none a known magnet or with a U, 83 quadrupole couplings lay typically 10% from the measured ones, but small ones can be far off, and in four salts with nearly degenerate d orbitals Fe's Mössbauer splittings were mostly 1.6 to 3 times too large."}, "notes": ["The gradients are for atoms at rest. Vzz is the tensor's principal value of largest size. A coupling is the size of eQVzz/h, for the isotope's tabulated quadrupole moment Q (Stone, IAEA, INDC(NDS)-0833, 2021).", "Spin–orbit coupling is left out, which can move the gradients at and beside In. In our tests it moved some heavy elements' by next to nothing, and Bi's in Bi₂Se₃ by over half.", "The gradients are those of the magnetic state, whose order, uneven filling of the orbitals or slight distortion can give a site a gradient or an asymmetry that the structure's symmetry forbids. Where it makes a site's atoms differ, the largest is given. An NQR line leaves out the hyperfine field of that order, which would split it.", "The remaining notes are on the crystal's structure and ground state.", "r²SCAN can give a metal moments that are too large, or that the real one lacks, and can choose the wrong order."], "caution": "Some of these results are doubtful; see the notes after them.", "values": {"sites": {"Sc": {"Vzz_1e21_V_per_m2": 0.75, "asymmetry": 0.0, "isotope": "45Sc", "quadrupole_coupling_size_MHz": 3.96, "highest_NQR_line_MHz": 0.849}, "Co": {"Vzz_1e21_V_per_m2": 3.12, "asymmetry": 0.0, "isotope": "59Co", "quadrupole_coupling_size_MHz": 31.7, "highest_NQR_line_MHz": 6.78}, "In": {"Vzz_1e21_V_per_m2": -7.08, "asymmetry": 0.0, "Vzz_axis": "along c", "isotope": "115In", "quadrupole_coupling_size_MHz": 132, "highest_NQR_line_MHz": 22.0}}}, "structure": {"cell": {"a": 3.276, "c": 7.12}, "sites": [["Sc", "2g", 0, 0, 0.2111], ["Co", "1c", 0.5, 0.5, 0], ["In", "1d", 0.5, 0.5, 0.5]], "relaxed_in": "r²SCAN", "starting_structure": "a calculated one from the Open Quantum Materials Database"}, "ground_state": {"method": "r²SCAN", "program": "dft", "energy_above_hull_meV_per_atom": 0, "magnetic_order": "ferromagnetic", "kind_of_order_is_decided_in_this_method": false}, "notes_on_the_results": {"notes": ["By Löwdin's projections, In's p orbital along the axis of Vzz holds 1.04 electrons, and the two across it 0.81 each on average. These counts move charge from anions to cations, so they compare only between sites with like neighbours, and to about 0.03 electron. They can explain a change of tens of percent in a gradient, but no smaller one.", "At Sc and Co, a coarser mesh of k-points may change the gradient by up to a quarter, or by 0.04 × 10²¹ V/m² where it is small.", "The remaining notes are on the crystal's structure and ground state.", "The magnetic order is undecided, since the lowest states are too close to rank with confidence."]}, "run_times": {"this_property": ["r²SCAN single point with electric field gradients, 2 runs (4 atoms, spin-polarised): 16 s (5,184 k-points) and 37 s (12,672 k-points) on 16 vCPUs (AMD EPYC).", "r²SCAN single point (4 atoms, 2,700 k-points, spin-polarised): 48 s on 4 vCPUs (AMD EPYC).", "Together these used 17 vCPU-minutes."]}}